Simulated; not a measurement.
{"formula": "Ba3Ge2Bi", "space_group": "Pmc2_1", "property": "Bader charges", "method": {"name": "r²SCAN, with Bader's analysis of the density", "program": "our DFT code", "known_error": "In our tests on over 100 crystals, our DFT code's and VASP's mean charges of an element differed by 0.01 e in the median, and by about 0.3 e at most, in perchlorates, where our DFT code's match a calculation with all the electrons."}, "notes": ["Sites are numbered by element in the order of the structure's list, and are given only where an element's atoms differ by 0.05 e or more.", "A Bader charge is not an oxidation state: in a salt it's usually smaller, and in an alloy it also counts how the atoms share the space.", "Our own script averages the atoms' charges, and gives any maximum of the density on a bond between two like atoms of a non-metal or metalloid to those atoms.", "Electrons between the atoms, as in an electride, count as an atom's unless the density has a maximum there.", "The values leave out spin–orbit coupling."], "structure": {"cell": {"a": 4.173, "b": 11.406, "c": 9.517}, "sites": [["Ba", "2a", 0, 0.1128, 0], ["Ba", "2a", 0, 0.2733, 0.4239], ["Ba", "2b", 0.5, 0.4076, 0.8079], ["Ge", "2a", 0, 0.4391, 0.089], ["Ge", "2b", 0.5, 0.3179, 0.1544], ["Bi", "2b", 0.5, 0.1124, 0.6782]], "relaxed_in": "r²SCAN", "starting_structure": "a calculated one from the Alexandria database"}, "values": {"mean_charges_e": {"Ba": 1.21, "Ge": -1.05, "Bi": -1.55}, "charges_of_unlike_sites_e": {"Ba1": 1.25, "Ba2": 1.23, "Ba3": 1.17}, "mean_basin_volumes_Å3": {"Ba": 32.1, "Ge": 34.5, "Bi": 61.0}}, "ground_state": {"method": "r²SCAN", "program": "our DFT code", "energy_above_hull_meV_per_atom": 66, "magnetic_order": "none"}, "run_times": {"this_property": ["Our DFT code, r²SCAN single point with Bader charges (12 atoms, 216 k-points): 27 s on 16 vCPUs (AMD EPYC)."]}}